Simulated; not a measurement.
{"formula": "Mg2Pd3Sn", "space_group": "R-3m", "property": "optical response and colour of a metal", "method": {"name": "r²SCAN", "program": "dft", "known_error": "In our tests on 21 metals, its reflectance near 633 nm missed the measured one by 4 percentage points in the median, but by 19 to 28 in copper, TiN and AuAl₂, and in an earlier test by 38 in VN."}, "notes": ["The spectrum is that of independent particles, without local fields or spin–orbit coupling. The free electrons' damping isn't calculated, but taken as 0.1 eV. The transitions between bands are smeared by 0.1 eV, and their lifetimes, which would smooth peaks and dips, are left out.", "A reflectance is a flat surface's at normal incidence, and the colour is that of its mirror reflection in daylight. They and ε are means over polarisations. The film is free-standing and has that mean ε, and the sunlight is AM1.5G. The sphere is far smaller than the wavelength, and a value for a range is a mean over photon energy.", "The lowest plasmon is taken as the first energy at which ε₁ rises through zero with an ε₂ under 2, or under 5 if that zero is sharp. The strongest peak of energy loss can lie far higher. Over 8 eV ε₁ often grazes zero, so the plasmon can be many eV wide, and another zero could have counted. Its energy hasn't been tested against measurement."], "structure": {"cell": {"a": 5.518, "c": 12.35}, "sites": [["Mg", "6c", 0, 0, 0.3741], ["Pd", "9d", 0.5, 0, 0.5], ["Sn", "3a", 0, 0, 0]], "relaxed_in": "r²SCAN", "starting_structure": "a guess, made by putting other elements into a known structure and scaling its cell"}, "values": {"unscreened_plasma_energy_of_free_electrons_eV": 4.19, "least_unscreened_plasma_energy_over_polarisations_eV": 3.08, "polarisation_of_plasmon_and_onset": "along c", "lowest_plasmon_eV": 12.44, "interband_onset_eV": null, "reflectance_percent": {"450 nm": 53, "550 nm": 66, "633 nm": 66, "650 nm": 66}, "permittivity_at_633_nm": {"ε1": -11, "ε2": 17}, "interband_ε2": {"0.5 eV": 73, "0.75 eV": 61, "1 eV": 43, "1.25 eV": 42, "1.5 eV": 29, "2 eV": 16, "3 eV": 7.4, "5 eV": 5.6}, "plasmonic_quality_−ε1/ε2_at_633_nm": 0.65, "colour_CIELAB": {"L*": 85, "a*": -3, "b*": 11, "C*": 11}, "sunlight_absorbed_by_an_opaque_piece_percent": 34, "daylight_through_a_10_nm_film_percent": 31, "width_of_hyperbolic_range_eV": 0.0, "absorption_of_a_small_sphere_in_water_um2_per_um3": {"400 to 700 nm": 24, "700 to 1350 nm": 4.0}, "mean_interband_ε2_from_800_to_2500_nm": 49}, "ground_state": {"method": "r²SCAN", "program": "dft", "energy_above_hull_meV_per_atom": 150, "magnetic_order": "none"}, "notes_on_the_results": {"notes": ["The free electrons' plasma energy is 4.19 eV (3.1 across c and 5.8 along c). The plasmon is given for light polarised along c, where the crystal conducts best. With the transitions between bands, the lowest plasmon lies at 12.44 eV, where that polarisation's ε₁ rises through zero and ε₂, with the free electrons' part, is 1.4.", "For light polarised along c, the ε₂ of the transitions between bands is already over 1 at 0.3 eV, the lowest energy that is looked at, so no onset is given. A clear window, in which it stays under 1 just above the plasmon, is looked for only where the plasmon lies under 5 eV.", "At 633 nm, by axis, ε is −5.7 + 18i across c and −22 + 15i along c. Depending on the polarisation, it reflects 59% across c and 80% along c, a contrast of 21 points.", "The absorption of a small sphere of it in water has no strong, clear peak between 0.5 and 5 eV, but rises to 88 μm² per μm³ by 5 eV. The sphere's plasmon needs ε₁ near −3.5 and a small ε₂.", "From 0.41 eV to 0.79 eV, ε₁ is negative for one polarisation and positive for another, and that is the widest of several such stretches. But to count as hyperbolic it has to be larger in size than ε₂ in both, and no such range is 0.05 eV wide. Within that stretch it comes nearest at 0.54 eV, where ε is 6.8 + 64i across c and −77 + 120i along c.", "The remaining notes are on the crystal's structure and ground state.", "The crystal lies 150 meV per atom above another structure of this formula, one from Alexandria in space group P-3m1."]}, "run_times": {"this_property": ["r²SCAN single point with independent-particle optics (6 atoms, 676 k-points, 338-point k-mesh for the optics, 93 bands, k·p interpolation between the k-points): 36 s on 4 vCPUs (AMD EPYC)."]}}